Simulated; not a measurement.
{"formula": "MgO", "space_group": "Fm-3m", "property": "the elastic constants, and the bulk, shear and Young's moduli", "method": {"name": "small strains, starting from the crystal as relaxed in r²SCAN", "program": "VASP 6.6.1", "run_in": "r²SCAN", "as_run": ["VASP strained the relaxed crystal, in r²SCAN."], "in_general": "The cell is strained slightly along each independent direction, its atoms are relaxed, and the elastic constants are read from the stresses, in the ground state's own method and magnetic order. The moduli are Hill's means for a dense polycrystal at 0 K. They say how a perfect crystal gives at first, and nothing of when it yields or breaks. Our DFT code, VASP or ABINIT gives the forces and stresses, and our own scripts fit the constants to them. Outside our DFT code they also relax the atoms, and they correct VASP's stress for its cutoff."}, "notes": ["VASP strained the relaxed crystal, in r²SCAN."], "structure": {"cell": {"a": 4.195}, "sites": [["Mg", "4a", 0, 0, 0], ["O", "4b", 0.5, 0.5, 0.5]], "relaxed_in": "r²SCAN", "starting_structure": "a measured one from the Crystallography Open Database"}, "values": {"bulk_modulus_in_GPa": 170, "shear_modulus_in_GPa": 138, "Young's_modulus_in_GPa": 326}, "notes_on_the_results": {"notes": ["Elastic constants in GPa (atoms relaxed under strains of about 1%): C₁₁ = 319, C₁₂ = 95.9, C₄₄ = 159.", "A polycrystal, by Hill's mean: bulk modulus 170 GPa, shear modulus 138 GPa, Young's modulus 326 GPa, Poisson's ratio 0.18."]}, "run_times": {"this_calculation": ["The learned potential PET-OMat, finite-difference Hessian to precondition DFT's relaxation, 2 runs (2 atoms): 1 s each on 4 vCPUs (AMD EPYC).", "VASP, r²SCAN relaxation in a fixed cell for the elastic constants, 2 runs (2 atoms, 10×10×10 k-mesh, 1 step): 19 to 20 s each on 4 vCPUs (AMD EPYC).", "Together these used 2.7 vCPU-minutes."]}}